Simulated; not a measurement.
{"formula": "Ag2HgGeTe2Se2", "space_group": "C2", "property": "second-order optical susceptibility", "method": {"name": "r²SCAN perturbation theory to third order, for the electrons at low frequency with the ions held, on the structure from r²SCAN+rVV10", "program": "The DFT code, with our own scripts for the figures over directions", "known_error": "The error of these figures isn't known, since our tests against measurement counted no such run."}, "notes": ["The response has local fields but no excitons, and keeps r²SCAN's own gap, which is about 0.2 eV on its k-mesh, though a mesh can miss the band edges.", "If spin–orbit coupling, which this response leaves out, makes the real gap narrower than r²SCAN's is without it, the electrons' response is probably larger, and if it closes or inverts the gap these values don't hold.", "The remaining notes are on the crystal's structure and ground state.", "The ground state's two gaps alone don't show whether spin–orbit coupling has inverted the bands.", "r²SCAN+rVV10 puts Cu's and Ag's filled d levels too high, so such a compound's gap is typically 0.6 to 1.1 eV too narrow, and can close."], "caution": "Some of these results are doubtful; see the notes after them.", "values": {"powder_d_pm_per_V": null, "largest_d_with_pump_and_harmonic_polarised_alike_pm_per_V": null}, "structure": {"cell": {"a": 13.499, "b": 6.108, "c": 6.079, "beta": 115.28}, "sites": [["Ag", "4c", 0.2451, 0, 0.2891], ["Hg", "2a", 0, 0.4065, 0], ["Ge", "2b", 0, 0.9214, 0.5], ["Te", "4c", 0.1357, 0.1824, 0.8364], ["Se", "4c", 0.1112, 0.7208, 0.3556]], "relaxed_in": "r²SCAN+rVV10", "starting_structure": "a calculated one from the Open Quantum Materials Database"}, "ground_state": {"method": "r²SCAN+rVV10", "program": "dft", "energy_above_hull_meV_per_atom": 32, "magnetic_order": "none"}, "notes_on_the_results": {"notes": ["This run failed a check, so its figures are only in these notes, as calculated, and aren't given as values. In r²SCAN+rVV10 the gap is only 0.23 eV, under our limit of 0.3 eV, below which a response of third order may be far off. In r²SCAN+rVV10 the least direct gap is only 0.23 eV, under our limit of 0.7 eV, below which a response of third order depends strongly on the gap, and may not be converged.", "d = χ⁽²⁾/2 in pm/V, with x along a, y along b and z normal to both: d₂₃ = +406, d₁₆ = +216, d₁₄ = +130, d₂₂ = +102, and symmetry gives the rest.", "Kurtz and Perry's root mean square over orientations, as for a powder, is 348 pm/V. With the pump and its harmonic polarised alike, d reaches 566 pm/V, at θ = 44° from z and φ = 59° from x.", "The electrons' refractive index at low frequency is 3.436 for light polarised at θ = 59° from z and φ = 180° from x; 3.525 along b; 3.697 at θ = 31° from z and φ = 0° from x (x lies along a, and z is normal to a and b). Miller's ratio, the powder's d over the cube of the mean susceptibility of 11.6, is 0.221 pm/V. The run bounds its own numerical error at 3.76 pm/V in an entry of d.", "The remaining notes are on the crystal's structure and ground state.", "The crystal's relaxation moved far from the starting structure."]}, "run_times": {"this_property": ["r²SCAN DFPT Raman tensors and χ⁽²⁾ with their ground state (8 atoms, 4×4×4 k-mesh, 7×7×7 k-mesh for the density and further k-points of its own for the field's response): 36 min on 16 vCPUs (AMD EPYC)."]}}